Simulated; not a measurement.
{"formula": "Li3NdSb2", "space_group": "P-3m1", "property": "plasma frequency and Fermi velocity", "method": {"name": "r²SCAN", "program": "Our DFT code and BoltzTraP2 26.3.1", "known_error": "In our tests on 28 metals, its plasma frequencies missed the measured ones by 13% in the median and were mostly too high, most of all in the magnets Fe and FeSn, at 1.7 and 2.6 times the measured."}, "notes": ["The remaining notes are on the crystal's structure and ground state.", "Nd is calculated as trivalent, with its 4f electrons held in the core, so their moment and levels are left out. Its PAW file is pslibrary's, regenerated with an added f projector that was set by agreement with VASP.", "The ground state's values with spin–orbit coupling are our DFT code's without it, plus the changes that VASP finds in r²SCAN, since our DFT code can't add it with our PAW files that hold 4f electrons in the core."], "caution": "Some of these results are doubtful; see the notes after them.", "structure": {"cell": {"a": 4.592, "c": 7.353}, "sites": [["Li", "1a", 0, 0, 0], ["Li", "2d", "1/3", "2/3", 0.1451], ["Nd", "1b", 0, 0, 0.5], ["Sb", "2d", "1/3", "2/3", 0.7556]], "relaxed_in": "r²SCAN", "starting_structure": "a calculated one from the Materials Project"}, "values": {"plasma_frequency_eV": null, "rms_fermi_velocity_1e5_m_per_s": null, "resistivity_times_mean_free_path_1e-16_ohm_m2": null}, "ground_state": {"method": "r²SCAN", "program": "our DFT code", "energy_above_hull_meV_per_atom": 0, "magnetic_order_without_4f_moments": "none"}, "notes_on_the_results": {"notes": ["BoltzTraP2 interpolated the bands from 1320 irreducible k-points. The sums over the Fermi surface are at 300 K, without spin–orbit coupling. The plasma frequency is Drude's, unscreened. All electrons are taken to have one mean free path λ, which isn't calculated. Correlations that make electrons heavier are left out. The figures below failed a check, so they are only a guide, and aren't given as values.", "The plasma frequency is 0.28 eV in the ab plane and 0.43 along c, with a root mean square of 0.34. The root-mean-square velocity is 2.69 × 10⁵ m/s. On their own k-mesh, these sums have 0.014 states per eV and atom at the Fermi level.", "The resistivity times λ is 1600 × 10⁻¹⁶ Ω m² in the ab plane and 886 along c, with a harmonic mean of 1200. A product of over 999 isn't given as a value, since it is only rough, and the k-mesh's noise can make it far too low.", "With under 0.02 states per eV and atom at the Fermi level the sums are unsure, since the k-meshes may miss or misjudge such small pockets of carriers. The valence and conduction bands overlap by next to nothing, if at all, so the number of carriers depends strongly on the temperature.", "The remaining notes are on the crystal's structure and ground state.", "The ground state's bands, in r²SCAN, touch or overlap only slightly, and that functional can close a real gap."]}, "run_times": {"this_property": ["Our DFT code, r²SCAN single point with band energies, 2 runs (6 atoms, 450 k-points): 14 s (bands at 80 k-points) and 17 s (bands at 184 k-points) on 4 vCPUs (AMD EPYC).", "Our DFT code, r²SCAN single point with band energies, 5 runs (6 atoms, 450 k-points): from 5 s (bands at 320 k-points) to 17 s (bands at 1,320 k-points) on 16 vCPUs (AMD EPYC), summing to 45 s.", "BoltzTraP2, band interpolation and Boltzmann transport, 4 runs (6 atoms, 4 bands): from 2 s (80 irreducible k-points) to 10 s (1,320 irreducible k-points) on 4 vCPUs (AMD EPYC), summing to 19 s.", "Together these used 15 vCPU-minutes."]}}